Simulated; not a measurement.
{"material": "amorphous MgO on monolayer MoTe₂", "family": "amorphous insulators on monolayer channels", "design": {"channel": "MoTe2", "host": "Mg", "guest": null, "share": 0.5, "nitrogen": 0}, "what": "one periodic stack of amorphous MgO and monolayer MoTe₂, with two interfaces", "formula": "Mg90Mo12H8O94Te24", "method": "A stack is periodic, with one perfect trigonal prismatic sheet of 12 formula units between the two faces of a film of the insulator. The film was melted and quenched alone by the learned potential PET-MAD, with every mass set to 25 u, and four hydrogens on each face, which extra anions balance (two H₂O in an oxide). Restraints kept it within 21 Å, the anions apart, and each hydrogen on an anion near its face. That potential, with D3's dispersion, laid the sheet on the film and set the stack's height. Then r²SCAN+rVV10 relaxed its atoms for up to about eight steps at Γ, and r²SCAN at one other k-point lined up the sheet and the film's middle by the potentials at their atoms. The insulator's edges are medians over 6 cells of the glass alone, which PET-MAD quenched and r²SCAN relaxed. They are from PBE0 with 1/ε∞ of exact exchange, in one snapshot of PET-MAD's zero-point and 300 K vibrations. The sheet is cut from the 2H crystal, as r²SCAN+rVV10 relaxes that. Its edges are the free sheet's in HSE06, each moved as spin–orbit coupling moves r²SCAN's. The code is our DFT code, but for the crystal, the spin–orbit shifts and the glass's ε∞, which are VASP's.", "check_against_measurements": {"summary": "This method failed its check, against 20 barriers for holes by photoemission on MoS₂ and WS₂ of one or more layers. A change of insulator was 1.31 eV off (root mean square), where 0.5 was allowed and predicting no change gives 1.28. The values were 1.0 eV off, and the worst, one each of TiO₂ and ZnO, 2.5 eV. Three changes of channel on silica were 0.95 eV off, against 0.57. Six conduction edges by internal photoemission were from 0.4 eV too low to 1.4 eV too high. These figures are from before hydrogen was tethered to the anions in the melt. The channel's gap, which the barrier for electrons subtracts, is unchecked, as are the density, the permittivity and the bonds.", "properties": {}}, "caveats": ["The barriers rest on the dipoles of the film's faces, which the potential and the assumed amount of hydrogen set, and the standard errors leave that out. The potential feels no long-range field, and nothing keeps a film unpolarised. So a stack's barriers are for the film's middle, between faces whose own can differ by 2 eV. An insulator that is grown on a sheet may meet it quite differently, and its screening of the sheet's gap isn't included.", "A stack has a gap if r²SCAN gives it over 0.3 eV at its one k-point. The others are averaged in, and the mean is unsound if they are the majority.", "By our own rule, a cell is partly crystallised if its cations' strongest Bragg peak is over half a perfect crystal's. Glassy ones have 0.15 to 0.4 of it, and some lie between.", "The hybrid's gaps of these glasses can miss those of real films by about 2 eV either way. Silica's is 9.9 eV against a measured 8.9 (Afanas'ev and Stesmans, 2000).", "The quick quench leaves defects in some films, such as molecules of water, or silicon with under four anions."], "this_stack": {"electron_barrier_ev": 2.678, "hole_barrier_ev": 1.61, "r2scan_gap_at_one_k_point_ev": 1.136}, "mean_of_all_stacks": {"electron_barrier_ev": 2.377, "hole_barrier_ev": 1.91, "percent_with_a_gap": 100.0}, "partly_crystallised": false, "strongest_bragg_peak_of_the_cations": 0.38, "closest_pair_across_without_hydrogen": {"atoms": "Te–O", "angstrom": 2.68}, "hydrogens_on_no_anion": 0, "quench_ps": 15.9, "structure_from_learned_potential": {"lattice_angstrom": [[12.271, 0.0, 0.0], [-6.135, 10.627, 0.0], [0.0, 0.0, 25.042]], "sites_fractional": [["Mo", 0.1564, 0.6445, 0.0571], ["Te", 0.8245, 0.3132, 0.9872], ["Te", 0.8261, 0.314, 0.1305], ["Mo", 0.3251, 0.9786, 0.0592], ["Te", 0.9899, 0.6448, 0.9853], ["Te", 0.9934, 0.6468, 0.1303], ["Mo", 0.1596, 0.1467, 0.0592], ["Te", 0.824, 0.8125, 0.9858], ["Te", 0.8243, 0.8132, 0.13], ["Mo", 0.3258, 0.4813, 0.0586], ["Te", 0.9931, 0.1468, 0.987], ["Te", 0.9917, 0.1464, 0.1299], ["Mo", 0.4934, 0.8123, 0.0567], ["Te", 0.1586, 0.4786, 0.986], ["Te", 0.1585, 0.4807, 0.1298], ["Mo", 0.4925, 0.3145, 0.0605], ["Te", 0.157, 0.9758, 0.9888], ["Te", 0.1562, 0.9776, 0.1301], ["Mo", 0.6581, 0.6472, 0.058], ["Te", 0.328, 0.3147, 0.9883], ["Te", 0.3242, 0.3143, 0.1315], ["Mo", 0.8252, 0.9794, 0.0582], ["Te", 0.4914, 0.6454, 0.9849], ["Te", 0.4923, 0.6478, 0.1298], ["Mo", 0.6582, 0.1475, 0.0594], ["Te", 0.3238, 0.8131, 0.9866], ["Te", 0.3262, 0.8078, 0.1274], ["Mo", 0.8259, 0.4808, 0.059], ["Te", 0.4908, 0.1479, 0.9884], ["Te", 0.4906, 0.1451, 0.1311], ["Mo", 0.9887, 0.8098, 0.0585], ["Te", 0.6583, 0.4788, 0.9872], ["Te", 0.6603, 0.4836, 0.131], ["Mo", 0.9921, 0.3137, 0.0585], ["Te", 0.6596, 0.9828, 0.9868], ["Te", 0.658, 0.9786, 0.1298], ["O", 0.4906, 0.7351, 0.7421], ["Mg", 0.5474, 0.7679, 0.6572], ["O", 0.4026, 0.3315, 0.2961], ["O", 0.5794, 0.3734, 0.4339], ["Mg", 0.9474, 0.6481, 0.3143], ["O", 0.1989, 0.1264, 0.8796], ["O", 0.5495, 0.7751, 0.5672], ["Mg", 0.8362, 0.2059, 0.392], ["O", 0.17, 0.5858, 0.3894], ["O", 0.924, 0.0444, 0.7614], ["O", 0.9486, 0.649, 0.3968], ["O", 0.3889, 0.2976, 0.8131], ["Mg", 0.8591, 0.1751, 0.5554], ["O", 0.0222, 0.279, 0.3906], ["Mg", 0.5984, 0.47, 0.2808], ["O", 0.2195, 0.2407, 0.7156], ["O", 0.4386, 0.3408, 0.6538], ["Mg", 0.1012, 0.2055, 0.5539], ["Mg", 0.3225, 0.0421, 0.7431], ["O", 0.189, 0.7613, 0.4695], ["O", 0.4788, 0.1893, 0.3572], ["Mg", 0.5921, 0.5152, 0.6704], ["O", 0.6963, 0.4404, 0.6463], ["O", 0.7869, 0.3474, 0.397], ["Mg", 0.9064, 0.0513, 0.6823], ["O", 0.4962, 0.5861, 0.5022], ["Mg", 0.0542, 0.1312, 0.3946], ["O", 0.9531, 0.8358, 0.4975], ["Mg", 0.3119, 0.048, 0.3696], ["Mg", 0.9961, 0.7183, 0.8237], ["O", 0.684, 0.034, 0.391], ["Mg", 0.1092, 0.3834, 0.6206], ["O", 0.0315, 0.7797, 0.7458], ["O", 0.2653, 0.3878, 0.5912], ["Mg", 0.8716, 0.306, 0.6828], ["Mg", 0.0851, 0.2938, 0.7283], ["O", 0.4999, 0.5912, 0.6315], ["O", 0.9847, 0.453, 0.4716], ["Mg", 0.8835, 0.5243, 0.6382], ["Mg", 0.098, 0.5496, 0.699], ["O", 0.6828, 0.0483, 0.5675], ["Mg", 0.1199, 0.9498, 0.8552], ["O", 0.9252, 0.0463, 0.5617], ["O", 0.2659, 0.0575, 0.2934], ["O", 0.6981, 0.2966, 0.809], ["Mg", 0.3647, 0.2954, 0.5805], ["O", 0.9088, 0.9388, 0.3973], ["Mg", 0.0819, 0.8301, 0.6647], ["O", 0.1661, 0.8184, 0.8498], ["Mg", 0.883, 0.4212, 0.7874], ["O", 0.7837, 0.3271, 0.5553], ["Mg", 0.9158, 0.9794, 0.4858], ["O", 0.1869, 0.4165, 0.3082], ["Mg", 0.7334, 0.9015, 0.4032], ["O", 0.5984, 0.165, 0.4779], ["Mg", 0.003, 0.9319, 0.7613], ["Mg", 0.1682, 0.4873, 0.8294], ["O", 0.7242, 0.6643, 0.7136], ["O", 0.3139, 0.0567, 0.4868], ["Mg", 0.3425, 0.8336, 0.2903], ["O", 0.709, 0.6361, 0.4186], ["Mg", 0.3387, 0.4258, 0.6672], ["Mg", 0.6769, 0.4429, 0.8225], ["O", 0.4889, 0.8916, 0.6624], ["Mg", 0.6334, 0.1904, 0.743], ["Mg", 0.9664, 0.4462, 0.5497], ["O", 0.8242, 0.2124, 0.3087], ["Mg", 0.5429, 0.7605, 0.3045], ["O", 0.7527, 0.5078, 0.3159], ["O", 0.5102, 0.2412, 0.5722], ["Mg", 0.4424, 0.1929, 0.2827], ["Mg", 0.4051, 0.3047, 0.7332], ["Mg", 0.8907, 0.7674, 0.4247], ["O", 0.9097, 0.4884, 0.7122], ["O", 0.0737, 0.149, 0.4747], ["Mg", 0.1982, 0.2023, 0.7989], ["O", 0.2105, 0.4512, 0.4675], ["Mg", 0.1367, 0.6699, 0.5965], ["Mg", 0.7371, 0.914, 0.5704], ["Mg", 0.1851, 0.7625, 0.755], ["Mg", 0.6672, 0.0348, 0.4775], ["O", 0.9248, 0.2973, 0.7547], ["Mg", 0.4311, 0.8325, 0.555], ["O", 0.7333, 0.9199, 0.6595], ["Mg", 0.5518, 0.2639, 0.6552], ["O", 0.9872, 0.4123, 0.8532], ["O", 0.8491, 0.5641, 0.8073], ["Mg", 0.8603, 0.6822, 0.566], ["O", 0.9757, 0.818, 0.2927], ["Mg", 0.5621, 0.6119, 0.3793], ["O", 0.4814, 0.1966, 0.727], ["O", 0.1756, 0.6018, 0.7711], ["O", 0.8408, 0.184, 0.4733], ["O", 0.615, 0.3035, 0.2551], ["O", 0.195, 0.1252, 0.5839], ["O", 0.5578, 0.766, 0.3892], ["O", 0.4697, 0.859, 0.8654], ["O", 0.6852, 0.1967, 0.668], ["O", 0.4578, 0.0822, 0.8614], ["Mg", 0.603, 0.6625, 0.7605], ["Mg", 0.3391, 0.9004, 0.6506], ["Mg", 0.1811, 0.1051, 0.6645], ["Mg", 0.3553, 0.4409, 0.4691], ["Mg", 0.9513, 0.2388, 0.8213], ["Mg", 0.2293, 0.148, 0.4696], ["O", 0.9757, 0.2264, 0.6587], ["O", 0.5184, 0.9082, 0.3067], ["O", 0.1843, 0.7352, 0.6702], ["Mg", 0.7544, 0.5086, 0.3932], ["O", 0.6352, 0.0401, 0.7716], ["O", 0.2588, 0.9991, 0.6694], ["O", 0.6914, 0.548, 0.5429], ["O", 0.2065, 0.466, 0.6908], ["O", 0.7465, 0.9034, 0.2954], ["Mg", 0.8655, 0.6256, 0.727], ["Mg", 0.3711, 0.5725, 0.5696], ["Mg", 0.795, 0.3645, 0.3056], ["O", 0.1309, 0.3141, 0.8087], ["O", 0.9739, 0.6124, 0.5547], ["O", 0.1162, 0.8601, 0.5814], ["Mg", 0.607, 0.2331, 0.4065], ["O", 0.9714, 0.49, 0.3129], ["Mg", 0.4742, 0.2263, 0.4932], ["O", 0.1601, 0.7443, 0.3098], ["Mg", 0.7561, 0.9823, 0.7928], ["Mg", 0.6565, 0.0307, 0.6474], ["Mg", 0.3467, 0.9069, 0.8434], ["O", 0.6167, 0.5626, 0.8312], ["O", 0.4835, 0.8809, 0.4748], ["O", 0.3401, 0.9096, 0.3866], ["Mg", 0.1487, 0.8835, 0.2716], ["O", 0.6737, 0.8067, 0.817], ["Mg", 0.0118, 0.271, 0.3099], ["O", 0.3481, 0.6664, 0.2778], ["Mg", 0.0327, 0.3107, 0.4715], ["O", 0.3545, 0.5674, 0.8285], ["O", 0.4533, 0.491, 0.7376], ["Mg", 0.3777, 0.1765, 0.8613], ["Mg", 0.3462, 0.9214, 0.4684], ["Mg", 0.5518, 0.7633, 0.4805], ["Mg", 0.6097, 0.5216, 0.4766], ["Mg", 0.1545, 0.5707, 0.3085], ["Mg", 0.9293, 0.9367, 0.3164], ["Mg", 0.6919, 0.0386, 0.3098], ["Mg", 0.2746, 0.0181, 0.569], ["Mg", 0.493, 0.8953, 0.74], ["O", 0.7286, 0.9036, 0.4819], ["Mg", 0.3658, 0.4726, 0.3049], ["Mg", 0.8211, 0.7954, 0.6614], ["O", 0.1838, 0.0373, 0.7852], ["O", 0.7925, 0.1082, 0.8571], ["Mg", 0.0035, 0.9417, 0.5819], ["O", 0.7906, 0.7886, 0.5852], ["O", 0.9084, 0.6926, 0.6472], ["O", 0.3903, 0.4604, 0.3896], ["O", 0.0265, 0.3165, 0.5511], ["Mg", 0.17, 0.7471, 0.3905], ["O", 0.3499, 0.905, 0.7636], ["O", 0.0248, 0.4848, 0.6254], ["Mg", 0.6173, 0.6529, 0.5682], ["O", 0.2406, 0.1646, 0.3895], ["Mg", 0.4973, 0.8964, 0.3892], ["Mg", 0.1995, 0.4415, 0.3892], ["Mg", 0.3261, 0.5804, 0.7474], ["Mg", 0.6776, 0.3983, 0.5716], ["O", 0.3688, 0.3052, 0.4993], ["Mg", 0.4341, 0.4677, 0.8196], ["Mg", 0.068, 0.7726, 0.5116], ["O", 0.2718, 0.6583, 0.556], ["Mg", 0.9781, 0.4958, 0.3961], ["Mg", 0.7954, 0.3165, 0.4782], ["Mg", 0.4234, 0.3146, 0.3814], ["Mg", 0.7642, 0.7311, 0.8463], ["Mg", 0.6286, 0.122, 0.8411], ["O", 0.4028, 0.968, 0.5749], ["Mg", 0.1801, 0.5939, 0.4765], ["O", 0.9992, 0.9551, 0.6681], ["Mg", 0.2182, 0.1831, 0.3078], ["O", 0.0398, 0.1219, 0.3123], ["O", 0.5473, 0.5992, 0.2996], ["O", 0.2904, 0.8926, 0.2287], ["Mg", 0.5791, 0.1274, 0.559], ["O", 0.9421, 0.8422, 0.838], ["Mg", 0.4945, 0.7374, 0.83], ["H", 0.6302, 0.2974, 0.2178], ["H", 0.344, 0.968, 0.2093], ["H", 0.755, 0.8914, 0.2579], ["H", 0.3427, 0.6469, 0.2402], ["H", 0.9583, 0.4211, 0.8876], ["H", 0.1761, 0.1559, 0.9107], ["H", 0.5035, 0.8826, 0.9008], ["H", 0.8018, 0.0799, 0.8917]]}, "structure_after_r2scan": {"lattice_angstrom": [[12.271, 0.0, 0.0], [-6.135, 10.627, 0.0], [0.0, 0.0, 25.042]], "sites_fractional": [["Mo", 0.1151, 0.6207, 0.0648], ["Te", 0.7875, 0.2928, 0.9959], ["Te", 0.7897, 0.2921, 0.1379], ["Mo", 0.2864, 0.9548, 0.0674], ["Te", 0.9497, 0.624, 0.9937], ["Te", 0.9543, 0.6238, 0.14], ["Mo", 0.1184, 0.1231, 0.0687], ["Te", 0.7851, 0.79, 0.9963], ["Te", 0.7863, 0.7921, 0.1398], ["Mo", 0.2876, 0.4626, 0.0686], ["Te", 0.9554, 0.1235, 0.9952], ["Te", 0.9532, 0.1245, 0.1405], ["Mo", 0.4536, 0.7898, 0.066], ["Te", 0.1212, 0.4564, 0.9944], ["Te", 0.1181, 0.4589, 0.1392], ["Mo", 0.4547, 0.2929, 0.0697], ["Te", 0.118, 0.9547, 0.9973], ["Te", 0.1198, 0.9548, 0.1395], ["Mo", 0.6179, 0.6243, 0.0683], ["Te", 0.2887, 0.2952, 0.9997], ["Te", 0.2853, 0.2927, 0.1405], ["Mo", 0.7883, 0.9598, 0.0676], ["Te", 0.4537, 0.6244, 0.9945], ["Te", 0.4537, 0.6276, 0.1402], ["Mo", 0.6195, 0.1258, 0.0672], ["Te", 0.2855, 0.7896, 0.9936], ["Te", 0.2831, 0.7827, 0.1367], ["Mo", 0.7871, 0.4603, 0.0679], ["Te", 0.4518, 0.1261, 0.996], ["Te", 0.4522, 0.1232, 0.1386], ["Mo", 0.9511, 0.7879, 0.0681], ["Te", 0.6187, 0.4576, 0.9965], ["Te", 0.6214, 0.4605, 0.141], ["Mo", 0.9557, 0.2898, 0.0668], ["Te", 0.6217, 0.9603, 0.9958], ["Te", 0.619, 0.9579, 0.1388], ["O", 0.4961, 0.742, 0.7418], ["Mg", 0.5536, 0.7761, 0.6559], ["O", 0.42, 0.3406, 0.2905], ["O", 0.5897, 0.3812, 0.4297], ["Mg", 0.9524, 0.65, 0.3071], ["O", 0.2122, 0.1323, 0.8883], ["O", 0.5537, 0.7787, 0.5638], ["Mg", 0.8456, 0.2097, 0.3879], ["O", 0.1721, 0.5882, 0.3845], ["O", 0.9312, 0.0434, 0.7623], ["O", 0.9525, 0.6511, 0.3896], ["O", 0.3958, 0.3013, 0.8136], ["Mg", 0.865, 0.1781, 0.5507], ["O", 0.0312, 0.2836, 0.3864], ["Mg", 0.6037, 0.4887, 0.2766], ["O", 0.2198, 0.2295, 0.7196], ["O", 0.4423, 0.3433, 0.6533], ["Mg", 0.1068, 0.2063, 0.5496], ["Mg", 0.3282, 0.0417, 0.7441], ["O", 0.1901, 0.7642, 0.4645], ["O", 0.4804, 0.1911, 0.3575], ["Mg", 0.6023, 0.5207, 0.6707], ["O", 0.7016, 0.4432, 0.6444], ["O", 0.7945, 0.3504, 0.3912], ["Mg", 0.9143, 0.0535, 0.683], ["O", 0.5058, 0.592, 0.4977], ["Mg", 0.0606, 0.1346, 0.3897], ["O", 0.9567, 0.8349, 0.4932], ["Mg", 0.3149, 0.0517, 0.3679], ["Mg", 0.0136, 0.729, 0.8261], ["O", 0.6939, 0.0388, 0.3874], ["Mg", 0.1166, 0.3833, 0.6189], ["O", 0.0482, 0.7904, 0.7477], ["O", 0.2779, 0.3989, 0.5889], ["Mg", 0.8818, 0.3085, 0.6822], ["Mg", 0.0948, 0.2948, 0.7287], ["O", 0.5125, 0.5999, 0.6309], ["O", 0.9896, 0.457, 0.4683], ["Mg", 0.8898, 0.5278, 0.6388], ["Mg", 0.105, 0.5479, 0.6978], ["O", 0.6885, 0.0515, 0.5643], ["Mg", 0.1209, 0.955, 0.8668], ["O", 0.9312, 0.0494, 0.5575], ["O", 0.2758, 0.0621, 0.2896], ["O", 0.7083, 0.3048, 0.8082], ["Mg", 0.3734, 0.3027, 0.5778], ["O", 0.9168, 0.9417, 0.3922], ["Mg", 0.0896, 0.8371, 0.6622], ["O", 0.1677, 0.8257, 0.868], ["Mg", 0.895, 0.4299, 0.7869], ["O", 0.7876, 0.327, 0.5519], ["Mg", 0.9226, 0.981, 0.482], ["O", 0.1945, 0.421, 0.3029], ["Mg", 0.7413, 0.905, 0.3988], ["O", 0.6067, 0.1711, 0.4738], ["Mg", 0.0204, 0.9405, 0.7661], ["Mg", 0.1763, 0.4922, 0.8287], ["O", 0.734, 0.6696, 0.7155], ["O", 0.3204, 0.061, 0.4787], ["Mg", 0.3464, 0.8451, 0.2963], ["O", 0.7156, 0.6411, 0.4121], ["Mg", 0.355, 0.4419, 0.6634], ["Mg", 0.6879, 0.4513, 0.8201], ["O", 0.4955, 0.9022, 0.6624], ["Mg", 0.6421, 0.1951, 0.7428], ["Mg", 0.9708, 0.4477, 0.5476], ["O", 0.8377, 0.215, 0.3046], ["Mg", 0.5459, 0.7695, 0.3022], ["O", 0.7517, 0.5034, 0.308], ["O", 0.516, 0.2468, 0.5688], ["Mg", 0.4573, 0.1969, 0.2823], ["Mg", 0.4082, 0.3074, 0.7328], ["Mg", 0.8967, 0.7698, 0.4201], ["O", 0.92, 0.4962, 0.7124], ["O", 0.0799, 0.152, 0.4703], ["Mg", 0.2064, 0.2073, 0.8017], ["O", 0.2181, 0.4571, 0.463], ["Mg", 0.1431, 0.6687, 0.5948], ["Mg", 0.7439, 0.9178, 0.5677], ["Mg", 0.1969, 0.7643, 0.7471], ["Mg", 0.6757, 0.0404, 0.4732], ["O", 0.9352, 0.3037, 0.7551], ["Mg", 0.4384, 0.8403, 0.5495], ["O", 0.7399, 0.9254, 0.6581], ["Mg", 0.5561, 0.2667, 0.6543], ["O", 0.9967, 0.4202, 0.8543], ["O", 0.8629, 0.5744, 0.8085], ["Mg", 0.8668, 0.6852, 0.5654], ["O", 0.9768, 0.8202, 0.2832], ["Mg", 0.5661, 0.6185, 0.3757], ["O", 0.4872, 0.1985, 0.7275], ["O", 0.1829, 0.6055, 0.7699], ["O", 0.8487, 0.1895, 0.4694], ["O", 0.63, 0.2604, 0.2577], ["O", 0.2049, 0.132, 0.5813], ["O", 0.5629, 0.772, 0.3861], ["O", 0.4475, 0.833, 0.8778], ["O", 0.6957, 0.202, 0.6682], ["O", 0.4681, 0.0804, 0.867], ["Mg", 0.6078, 0.669, 0.7596], ["Mg", 0.3459, 0.9084, 0.6447], ["Mg", 0.1907, 0.1099, 0.6618], ["Mg", 0.3634, 0.4468, 0.4651], ["Mg", 0.958, 0.2464, 0.8227], ["Mg", 0.2375, 0.1561, 0.464], ["O", 0.9868, 0.2289, 0.6594], ["O", 0.5261, 0.9187, 0.3043], ["O", 0.1934, 0.7388, 0.6671], ["Mg", 0.7588, 0.5116, 0.3859], ["O", 0.6394, 0.0437, 0.7747], ["O", 0.2628, 0.9992, 0.6717], ["O", 0.6992, 0.5526, 0.5401], ["O", 0.215, 0.4665, 0.6906], ["O", 0.7515, 0.9072, 0.2921], ["Mg", 0.8806, 0.6365, 0.7282], ["Mg", 0.3787, 0.5811, 0.565], ["Mg", 0.8004, 0.3608, 0.3007], ["O", 0.137, 0.3169, 0.811], ["O", 0.9805, 0.6151, 0.5542], ["O", 0.1235, 0.8681, 0.5785], ["Mg", 0.6157, 0.2388, 0.4026], ["O", 0.9757, 0.4923, 0.3064], ["Mg", 0.4827, 0.2333, 0.4889], ["O", 0.1579, 0.7469, 0.3054], ["Mg", 0.763, 0.9866, 0.7937], ["Mg", 0.6639, 0.0369, 0.6445], ["Mg", 0.3447, 0.9024, 0.849], ["O", 0.6252, 0.5669, 0.8311], ["O", 0.4896, 0.8874, 0.47], ["O", 0.3417, 0.9075, 0.3793], ["Mg", 0.1537, 0.8881, 0.2677], ["O", 0.6772, 0.8117, 0.8188], ["Mg", 0.0211, 0.2736, 0.3056], ["O", 0.351, 0.677, 0.279], ["Mg", 0.0403, 0.3153, 0.468], ["O", 0.3618, 0.5702, 0.8286], ["O", 0.4594, 0.496, 0.7371], ["Mg", 0.3724, 0.1596, 0.852], ["Mg", 0.3483, 0.9216, 0.4618], ["Mg", 0.5585, 0.7689, 0.4763], ["Mg", 0.6226, 0.5307, 0.4726], ["Mg", 0.159, 0.5754, 0.3039], ["Mg", 0.9343, 0.9406, 0.3107], ["Mg", 0.7005, 0.0451, 0.3058], ["Mg", 0.2806, 0.024, 0.5607], ["Mg", 0.497, 0.9022, 0.7403], ["O", 0.7354, 0.9074, 0.4777], ["Mg", 0.3721, 0.4773, 0.3015], ["Mg", 0.8281, 0.7991, 0.661], ["O", 0.2057, 0.0434, 0.797], ["O", 0.7991, 0.1149, 0.8591], ["Mg", 0.0076, 0.9461, 0.5809], ["O", 0.7982, 0.793, 0.5843], ["O", 0.9169, 0.6973, 0.6476], ["O", 0.3969, 0.4647, 0.3846], ["O", 0.0339, 0.319, 0.5486], ["Mg", 0.1648, 0.7461, 0.3862], ["O", 0.3525, 0.9043, 0.7694], ["O", 0.0304, 0.4841, 0.6245], ["Mg", 0.625, 0.6579, 0.5658], ["O", 0.2471, 0.1726, 0.3844], ["Mg", 0.5078, 0.9053, 0.3861], ["Mg", 0.2055, 0.4457, 0.3846], ["Mg", 0.3354, 0.5824, 0.7472], ["Mg", 0.6848, 0.4026, 0.5693], ["O", 0.3746, 0.3096, 0.4955], ["Mg", 0.4431, 0.4716, 0.8199], ["Mg", 0.0727, 0.7743, 0.51], ["O", 0.2782, 0.6656, 0.5514], ["Mg", 0.9816, 0.4962, 0.3912], ["Mg", 0.8022, 0.3213, 0.4743], ["Mg", 0.4328, 0.321, 0.3781], ["Mg", 0.7725, 0.7351, 0.8425], ["Mg", 0.6394, 0.1347, 0.8422], ["O", 0.4097, 0.9756, 0.5707], ["Mg", 0.1832, 0.597, 0.472], ["O", 0.0073, 0.9599, 0.6652], ["Mg", 0.2278, 0.1878, 0.3032], ["O", 0.0491, 0.1252, 0.3068], ["O", 0.5512, 0.6106, 0.2955], ["O", 0.3079, 0.903, 0.229], ["Mg", 0.5891, 0.136, 0.5546], ["O", 0.9506, 0.8486, 0.8403], ["Mg", 0.4974, 0.7436, 0.8311], ["H", 0.6464, 0.2261, 0.2261], ["H", 0.3616, 0.9907, 0.2213], ["H", 0.7549, 0.8822, 0.2558], ["H", 0.3508, 0.6687, 0.2406], ["H", 0.9688, 0.4373, 0.8874], ["H", 0.2072, 0.1814, 0.9169], ["H", 0.5114, 0.9003, 0.8987], ["H", 0.8117, 0.0869, 0.8933]]}, "definitions": "The barrier for holes is the channel's valence edge less the insulator's, and that for electrons is the insulator's conduction edge less the channel's. By our own rule, the glass's valence edge passes over one filled level for every 20 anions, which in oxides usually puts it 0.2 to 0.7 eV under the highest, and with nitrogen can put it further. Its conduction edge passes over up to as many empty levels that are spread over fewer than ten atoms.", "run_times": ["r²SCAN and HSE06 on the channel in our DFT code, 2 runs (3 to 12 atoms): 17 to 235 s each on 16 vCPUs (AMD EPYC, Intel Xeon).", "melt, quench and vibrations of the glass with PET-MAD, 6 runs (132 atoms): 2,167 to 2,276 s each on 4 vCPUs (AMD EPYC).", "r²SCAN relaxation of the glass in our DFT code, 6 runs (132 atoms): 111 to 925 s each on 16 vCPUs (AMD EPYC, Intel Xeon).", "levels of the glass in our DFT code, once with HSE06 and twice with dielectric-dependent PBE0, 6 runs (132 atoms): 323 to 548 s each on 16 vCPUs (AMD EPYC).", "melt and quench of the film with PET-MAD, 16 runs (192 atoms): 2,750 to 3,723 s each on 4 vCPUs (AMD EPYC).", "relaxation of the sheet on the film with PET-MAD and D3, 16 runs (228 atoms): 575 to 1,003 s each on 4 vCPUs (AMD EPYC).", "r²SCAN+rVV10 relaxation of the stack in our DFT code, 16 runs (228 atoms): 122 to 346 s each on 16 vCPUs (AMD EPYC, Intel Xeon)."]}